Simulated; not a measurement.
{"formula": "ZnInON", "space_group": "Pmc2_1", "property": "orbital make-up of the electronic states", "method": {"name": "r²SCAN, with Löwdin's projections of the states", "program": "our DFT code", "known_error": "In our tests on 61 crystals, our DFT code and VASP agreed within 0.05 eV on a centre and 1 point on a share nine times in ten, but another choice of orbitals often changes a share by 10 to 60% of itself, and typically moves a centre by 0.1 eV, or by 0.3 for an early metal's d and 0.7 for a metal's p."}, "notes": ["Our DFT code projects the states on free atoms' orbitals, made orthogonal by Löwdin's method, and our own script averages over energy, so counts and shares are approximate.", "A shell's centre is the mean energy of the middle 80% of its filled states, over all its element's atoms, and its marks are the means around their 10% and 90% points. Its count includes its share of the bonds, so a formally empty shell has one too.", "What a shell has below the lowest energy that is counted, as in the 2s bands of N, O and F, is left out, so its count can be short.", "In our tests against measurement (in arXiv:1505.05245 and arXiv:2007.11150), r²SCAN put the d states of Zn and Cd 1.6 to 3.2 eV too high.", "Energies are from the valence-band top, and states are counted down to −12 eV, or −17 for Zn 3d and In 5s. A shell may have gaps between its marks, so its centre is a mean and needn't be a level. Weight in a distant band can pull a mark far out, and the centre too.", "The shares of the highest filled and the lowest empty state are means over any states that are degenerate with them. Those within 0.3 eV can differ, since a flatter band nearby can outweigh that state.", "These states are calculated without spin–orbit coupling, which would split In 5p.", "The remaining notes are on the crystal's structure and ground state.", "The gap of an oxide of Zn, Cd, In or tetravalent Sn in r²SCAN is often half the real one."], "caution": "Some of these results are doubtful; see the notes after them.", "values": {"filled_shells": {"Zn 3d": {"electrons_per_atom": 9.9, "centre_eV": -5.16, "lower_mark_eV": -6.0, "upper_mark_eV": -3.1}, "In 5s": {"electrons_per_atom": 0.7, "centre_eV": -5.56, "lower_mark_eV": -12.5, "upper_mark_eV": -2.2}, "In 5p": {"electrons_per_atom": 0.9, "centre_eV": -3.52, "lower_mark_eV": -6.0, "upper_mark_eV": -1.1}, "O 2p": {"electrons_per_atom": 5.1, "centre_eV": -3.7, "lower_mark_eV": -6.0, "upper_mark_eV": -1.4}, "N 2p": {"electrons_per_atom": 4.5, "centre_eV": -2.19, "lower_mark_eV": -5.6, "upper_mark_eV": -0.5}}, "shares_within_0.3_eV_of_the_valence_band_top_percent": {"N 2p": 69, "Zn 3d": 13, "O 2p": 12, "In 5p": 1, "the rest": 4}, "shares_within_0.3_eV_of_the_conduction_band_bottom_percent": {"In 5s": 32, "N 2p": 10, "O 2p": 6, "In 5p": 2, "Zn 3d": 1, "the rest": 49}, "shares_of_the_highest_filled_state_percent": {"N 2p": 73, "Zn 3d": 14, "O 2p": 9, "In 5p": 1, "the rest": 3}, "shares_of_the_lowest_empty_state_percent": {"In 5s": 37, "N 2p": 2, "O 2p": 2, "In 5p": 1, "the rest": 58}}, "structure": {"cell": {"a": 3.453, "b": 5.809, "c": 5.452}, "sites": [["Zn", "2a", 0, 0.1772, 0], ["In", "2b", 0.5, 0.332, 0.4863], ["O", "2a", 0, 0.1568, 0.619], ["N", "2b", 0.5, 0.3168, 0.0973]], "relaxed_in": "r²SCAN", "starting_structure": "a calculated one from the Open Quantum Materials Database"}, "ground_state": {"method": "r²SCAN", "program": "our DFT code", "energy_above_hull_meV_per_atom": 51, "magnetic_order": "none"}, "notes_on_the_results": {"notes": ["At the conduction-band bottom the band is so light that few k-points lie near it, so the shares within 0.3 eV of it may be off by 10 points.", "The rest of the states lies in shells that aren't named, such as most elements' outer s, or in no orbital, as between the atoms. At the conduction-band bottom it is so large that the named shells are a poor description. Most metals' empty p shells aren't projected on, so their neighbours' counts and shares take in part of that weight."]}, "run_times": {"this_property": ["Our DFT code, r²SCAN single point with density of states (8 atoms, 270 k-points, 1,600-point k-mesh for the density of states): 21 s on 16 vCPUs (AMD EPYC)."]}}